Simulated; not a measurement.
{"property": "binding energies and charge levels of a defect pair", "host": "bulk 2H-MoS₂", "formula": "MoS2", "space_group": "P6_3/mmc", "defect": "P on a site of S next to Se on a site of S", "symbol": "P_S–Se_S", "method": "The defects' values and the gaps are calculated by DFT, and not measured. The main ones are the hybrid HSE06's, with r²SCAN's beside them where those were obtained. The program is the DFT code, a plane-wave PAW code, at 420 eV, with one mean-value k-point in each supercell. In every functional the cell is held at the measured lattice, and the host's sites and the distances between them are r²SCAN's. At each charge r²SCAN relaxed many starts in the small cell (sites, bonds made or broken, spins and random moves), and the best of those in the main cell. HSE06 then relaxed the best few at the charges that might be stable, with further starts where a carrier might settle on one atom. Charged cells have Kumagai and Oba's correction (Phys. Rev. B 89, 195205), by our own code, with the static permittivity. Band edges are the perfect crystal's in the same functional, a hybrid's from a coarse mesh plus r²SCAN's change to a fine one, and they aren't shifted to the measured gap. As a check of the size, r²SCAN's lowest structures were relaxed again in the large cell. There is no spin–orbit coupling, dispersion term or vibrational energy. Each run's spin is collinear and fixed. Open shells with no net spin were tried only on dangling bonds in a covalent crystal, or where some moments had turned over by themselves. Holes on separate anions were mostly tried only with parallel spins, so their net spin is undecided.", "known_error": "Against 60 measured levels of pairs, most of them in Si and none a deep one in an oxide, this method's HSE06 missed by 0.09 eV on average and by at most 0.42, so close levels or spins may be in the wrong order, and 14 of the 60 came out metastable or at or beyond a band's edge. Against 18 measured binding energies HSE06 missed by 0.21 eV on average and by at most 0.74, nearly always binding too strongly. Other functionals' values weren't checked against measurements. Levels in wide-gap oxides and nitrides are probably less sure, since they move with the share of exact exchange. The large cell moved about 95% of r²SCAN's levels and bindings by 0.09 eV or less, though it tends to move a layered host's further. Searching 61 defects again, with three times the random moves, found a lower state in HSE06 for 5 of them, by 0.2 to 0.5 eV, and at 7 of 183 stable charges.", "definitions": "The two parts are nearest neighbours of their kinds of site, and an interstitial lies beside its partner or on an atom beside it. A binding energy is the separate parts' energy less the pair's, so it's positive where they attract. At a fixed charge the parts share it in the cheapest way that their counted states allow, which may leave a hole (h⁺) or an electron (e⁻) to the crystal. At a given Fermi level each has its own stable charge, and electrons come and go at that level. A neutral defect is the lowest of its neutral state and its charged ones with their carriers given to the crystal, at the band's edge or self-trapped. Each charge has the lowest sites, shape and spin that were found for it, so a level may join states on unlike sites. Levels are thermodynamic. Stable charges, structures and unlabelled values are HSE06's. A level at or just beyond an edge is of a localised state, and may lie inside the real gap, above all where HSE06's is too narrow. Another functional's values are for the same charges, from its own valence band, and may lie outside its own gap. They're left out where no such state was obtained in it, or its lowest isn't counted. A state isn't counted if a carrier has over 30% of its weight spread on the far half of the atoms, so shallow, hydrogen-like levels are missing, and such a donor or acceptor shows as charged across the gap. Nor is one in which the host breaks down at an extreme charge, by joining its anions with more holes than the parts bring or by further atoms leaving their sites, though most that have a milder charge's shape do count, as do most pairs with v_O at +2. Such states weren't searched in full. A state's energy is its cell's less the perfect cell's, with its electrons exchanged at the valence band's top and no reservoir for its atoms. Its nearest atoms are in Å from its middle. An atom's moment is the spin in its share of the cell, which can be a neighbour's dangling bond's. A small v is a vacancy.", "notes_with_values_in_HSE06_unless_they_name_another_method": ["Some of these results are doubtful; see the notes after them."], "band_gap_eV": {"HSE06": 1.44, "r2SCAN": 1.0}, "binding_energies": {"at_fixed_charge": [{"reaction": "P_S(-1) + Se_S(0) → P_S–Se_S(-1)", "binding_eV": {"HSE06": 0.03, "r2SCAN": 0.03, "r2SCAN_in_the_large_cell": 0.03}}], "by_fermi_level_in_HSE06": [{"fermi_level": "the valence band's top", "reaction": "P_S(-1) + Se_S(0) → P_S–Se_S(-1)", "binding_eV": {"HSE06": 0.03}}, {"fermi_level": "mid-gap", "reaction": "P_S(-1) + Se_S(0) → P_S–Se_S(-1)", "binding_eV": {"HSE06": 0.03}}, {"fermi_level": "the conduction band's bottom", "reaction": "P_S(-1) + Se_S(0) → P_S–Se_S(-1)", "binding_eV": {"HSE06": 0.03}}], "between_neutral_defects_in_HSE06": {"binding_eV": {"HSE06": 0.03}, "with_their_carriers_in_the_crystal": ["P_S–Se_S(-1)", "P_S(-1)"]}, "further_apart_in_r2SCAN": {"charge": -1, "about": "Some pairings beyond nearest neighbours, on the nearest pair's kinds of site, each relaxed once at its spin, with no search. A negative energy means that it's bound more strongly.", "pairings": [{"sites_apart_Å": 4.44, "energy_above_the_nearest_pair_eV": {"r2SCAN": 0.05}}, {"sites_apart_Å": 4.77, "energy_above_the_nearest_pair_eV": {"r2SCAN": 0.01}}]}}, "stable_charges_in_HSE06": [-1], "charge_transition_levels": [], "parts_alone": {"P_S": {"stable_charges_in_HSE06": [-1], "charge_transition_levels": []}, "Se_S": {"stable_charges_in_HSE06": [0], "charge_transition_levels": []}}, "states": [{"method": "HSE06", "charge": -1, "stable_for_fermi_levels_eV": [0.0, 1.44], "net_spin_μB": 0, "structure": "One P lies on a 3-fold site of S, with 3 Mo at 2.43 Å and 1 S at 3.13 Å. One Se lies on a 3-fold site of S, with 3 Mo at 2.51 Å and 7 S at 3.19 to 3.20 Å. Those two atoms are 3.41 Å apart.", "energy_eV": {"HSE06": -4419.466}, "of_which_Kumagai_Oba_correction_eV": 0.082, "nearest_atoms": ["P 0.00 0.92 1.44", "Se 0.00 -0.92 -1.44", "Mo -1.58 1.83 3.04", "Mo 1.58 1.83 3.04", "Mo 0.00 -0.91 3.04", "Mo 0.00 0.93 -3.13", "Mo -1.60 -1.85 -3.13", "Mo 1.60 -1.85 -3.13", "S 0.00 0.92 4.57", "S -1.58 3.65 1.49", "S 1.58 3.65 1.49", "S 3.16 0.91 1.49", "S -3.16 0.91 1.49", "S -1.58 -1.82 1.49", "S 1.58 -1.82 1.49", "S 1.59 1.84 -1.60", "S -1.59 1.84 -1.60", "S 3.19 -0.92 -1.60", "S -3.18 -0.92 -1.60", "S 1.59 -3.68 -1.60", "S -1.59 -3.68 -1.60", "S 0.00 -0.92 -4.64"], "next_state_found": {"method": "HSE06", "higher_by_eV": {"HSE06": 0.04}, "net_spin_μB": 0, "structure": "One Se lies on a 3-fold site of S, with 3 Mo at 2.50 to 2.51 Å, 1 P at 3.17 Å and 6 S at 3.17 to 3.20 Å. One P lies on a 3-fold site of S, with 3 Mo at 2.43 Å. Those two atoms are 3.17 Å apart."}}], "search": {"charges_tried": [-3, -2, -1, 0, 1], "r2SCAN_relaxations_in_the_small_cell": 171, "r2SCAN_relaxations_in_the_main_cell": 8, "HSE06_relaxations": 3}, "host_crystal": {"lattice": "measured (Physical Review B 65, 0921051, 2002), with the atoms relaxed in r²SCAN", "primitive_cell_Å": ["3.1690 0.0000 0.0000", "-1.5845 2.7444 0.0000", "0.0000 0.0000 12.3240"], "atoms_Å": ["Mo 0.0000 1.8296 3.0810", "Mo 1.5845 0.9148 9.2430", "S 0.0000 1.8296 7.6898", "S 1.5845 0.9148 4.6342", "S 1.5845 0.9148 1.5278", "S 0.0000 1.8296 10.7962"], "static_permittivity_in_r2SCAN_xx_yy_zz": [14.9, 14.9, 6.0], "supercells": {"small": {"atoms": 72, "nearest_image_Å": 11}, "main": {"atoms": 120, "nearest_image_Å": 12.7, "matrix": [[4, 0, 0], [0, -1, -1], [3, 5, 0]], "k_point": [0.23, 0.27, 0.25]}, "large": {"atoms": 240, "nearest_image_Å": 17.6}}}, "notes_on_the_results": {"notes_with_values_in_HSE06_unless_they_name_another_method": ["P_S–Se_S(-1) has its parts in two layers, facing each other across the gap between them.", "P_S–Se_S(0) has a state whose carrier is too diffuse for this cell (33% of it is on the far half of the atoms), which isn't counted. As the cell gives it, it would be stable by up to 0.10 eV, so a level near that band may be missing.", "P_S(0) has a state whose carrier is too diffuse for this cell (32% of it is on the far half of the atoms), which isn't counted. As the cell gives it, it would be stable by up to 0.11 eV, so a level near that band may be missing."]}, "run_times": ["search of many r²SCAN relaxations, four at a time, in the small cell, 8 runs (72 atoms): 328 to 1,781 s each on 16 vCPUs (AMD EPYC).", "r²SCAN relaxation, in the main cell, 15 runs: 59 to 140 s each on 8 vCPUs (AMD EPYC).", "HSE06 band edges, in the primitive cell (6 atoms): 14 s on 32 vCPUs (AMD EPYC).", "r²SCAN band edges, in the primitive cell, 2 runs (6 atoms): 10 s each on 32 vCPUs (AMD EPYC).", "HSE06 relaxation, in the main cell, 4 runs: 6 to 10 s each on one H100.", "r²SCAN relaxation, in the large cell: 50 s on 32 vCPUs (AMD EPYC).", "r²SCAN relaxation, in the large cell, 2 runs: 6 to 9 s each on one H100."]}